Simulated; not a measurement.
{"formula": "RbNa2VS4", "space_group": "I-42m", "property": "spin–orbit splittings at the band edges", "method": {"name": "r²SCAN with spin–orbit coupling", "program": "dft", "known_error": "In our tests on 11 semiconductors with no atom heavier than tellurium, r²SCAN's split-off energies were typically 5% under the measured ones (in Carrier and Wei, arXiv:cond-mat/0403409), while its gaps are usually too narrow, and its spin splittings have had only one test against measurement (Sakano et al., arXiv:1205.3005)."}, "notes": ["The bands, and so the gap, were made self-consistent with spin–orbit coupling, with no atom moved.", "Coordinates of k are in the reciprocal axes of the conventional cell.", "The remaining notes are on the crystal's structure and ground state.", "The gap in r²SCAN+rVV10 is typically 20 to 30% too narrow, by our tests."], "structure": {"cell": {"a": 7.078, "c": 8.362}, "sites": [["Rb", "2a", 0, 0, 0], ["Na", "4d", 0, 0.5, 0.25], ["V", "2b", 0, 0, 0.5], ["S", "8i", 0.1777, 0.1777, 0.3548]], "relaxed_in": "r²SCAN+rVV10", "starting_structure": "a calculated one from the Alexandria database"}, "values": {"r²SCAN_gap_without_the_coupling_eV": 1.64, "r²SCAN_gap_with_the_coupling_eV": 1.63, "valence_top_at": "zone-boundary point k = (0, 0, 1)", "conduction_bottom_at": "zone-boundary point k = (0, 0, 1)", "valence_spin_splitting_meV": 0, "valence_spin_splitting_coefficient_α_eV_Å": 0.08, "conduction_spin_splitting_meV": 0, "conduction_spin_splitting_coefficient_α_eV_Å": "under 0.05"}, "ground_state": {"method": "r²SCAN+rVV10", "program": "dft", "energy_above_hull_meV_per_atom": 37, "magnetic_order": "none"}, "notes_on_the_results": {"notes": ["Without the coupling, the valence edge at the zone-boundary point k = (0, 0, 1) has three levels within 3.4 meV. With it, the second pair of levels there lies 3.8 meV lower than the first, and the third 43 meV lower. The closest fit to one threefold level has a split-off energy of 41 meV. That doesn't count as a value, since unrelated levels can fit so small an energy by chance.", "Without the coupling, the conduction edge isn't a threefold level that lies clear of the other bands, so it gets no split-off energy.", "Spins at the valence edge: the band's two branches lie within 1 meV of each other. Near the zone-boundary point k = (0, 0, 1) they part by 2αk, with a linear coefficient α of 0.08 eV Å across [0 0 1] and next to nothing along it. The spins turn the opposite way to k as k goes round the point, in Dresselhaus's pattern. Their component along any one axis makes up at most 50% of their squared length, with each direction of k weighted by its splitting squared. Rashba's pattern makes up 0% of the spins' squared length, with the same weights.", "Spins at the conduction edge: the band's two branches lie within 1 meV of each other. Near the zone-boundary point k = (0, 0, 1) they have no splitting that is linear in k, or one with a coefficient under 0.05 eV Å. The fit gives about 0.010, which is too small to be resolved here."]}, "run_times": {"this_property": ["r²SCAN single point, 2 runs (8 atoms): 8 s (75 k-points) and 9 s (192 k-points) on 4 vCPUs (Intel Xeon).", "r²SCAN single point with band energies, 2 runs (8 atoms, 75 k-points): 7 s (bands at 3 k-points) and 13 s (bands at 36 k-points) on 4 vCPUs (Intel Xeon).", "r²SCAN+SOC single point with band energies (8 atoms, 75 k-points, with a search for the band edges over many further k-points): 24 s on 16 vCPUs (Intel Xeon).", "Together these used 8.9 vCPU-minutes."]}}